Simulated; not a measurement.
{"formula": "C11H13ON4Cl", "space_group": "P1", "property": "electric field gradients and quadrupole couplings", "method": {"name": "r²SCAN+rVV10", "program": "dft", "known_error": "In our tests on 74 crystals, 83 quadrupole couplings of various elements lay typically 10% from the measured ones, and within 25% four times in five, though small ones can be far off."}, "notes": ["The gradients are for atoms at rest. Vzz is the tensor's principal value of largest size. A coupling is the size of eQVzz/h, for the isotope's tabulated quadrupole moment Q (Stone, IAEA, INDC(NDS)-0833, 2021). A site's number counts its element's sites in the structure's order.", "Our tests had no ²H, and no ¹⁴N in a molecule. Where water or a CH₃, NH₃ or NH₄ group turns, a measured coupling is an average, and can be far smaller.", "The remaining notes are on the crystal's structure and ground state.", "In a crystal of molecules, the gap in r²SCAN+rVV10 was typically 35 to 45% narrower than by G₀W₀ in our tests."], "caution": "Some of these results are doubtful; see the notes after them.", "values": {"sites": {"C1": {"Vzz_1e21_V_per_m2": 2.27, "asymmetry": 0.63}, "C2": {"Vzz_1e21_V_per_m2": 2.77, "asymmetry": 0.28}, "C3": {"Vzz_1e21_V_per_m2": 2.41, "asymmetry": 0.19}, "C4": {"Vzz_1e21_V_per_m2": 2.63, "asymmetry": 0.22}, "C5": {"Vzz_1e21_V_per_m2": 2.29, "asymmetry": 0.06}, "C6": {"Vzz_1e21_V_per_m2": 2.57, "asymmetry": 0.23}, "C7": {"Vzz_1e21_V_per_m2": -2.98, "asymmetry": 0.42}, "C8": {"Vzz_1e21_V_per_m2": 3.25, "asymmetry": 0.21}, "C9": {"Vzz_1e21_V_per_m2": -2.47, "asymmetry": 0.31}, "C10": {"Vzz_1e21_V_per_m2": -1.71, "asymmetry": 0.66}, "C11": {"Vzz_1e21_V_per_m2": -3.54, "asymmetry": 0.8}, "H1": {"Vzz_1e21_V_per_m2": 2.91, "asymmetry": 0.07, "isotope": "2H", "quadrupole_coupling_size_MHz": 0.201, "highest_NQR_line_MHz": 0.155}, "H2": {"Vzz_1e21_V_per_m2": 3.48, "asymmetry": 0.12, "isotope": "2H", "quadrupole_coupling_size_MHz": 0.241, "highest_NQR_line_MHz": 0.188}, "H3": {"Vzz_1e21_V_per_m2": 2.53, "asymmetry": 0.06, "isotope": "2H", "quadrupole_coupling_size_MHz": 0.175, "highest_NQR_line_MHz": 0.134}, "H4": {"Vzz_1e21_V_per_m2": 2.85, "asymmetry": 0.08, "isotope": "2H", "quadrupole_coupling_size_MHz": 0.197, "highest_NQR_line_MHz": 0.151}, "H5": {"Vzz_1e21_V_per_m2": 2.69, "asymmetry": 0.05, "isotope": "2H", "quadrupole_coupling_size_MHz": 0.186, "highest_NQR_line_MHz": 0.141}, "H6": {"Vzz_1e21_V_per_m2": 2.66, "asymmetry": 0.07, "isotope": "2H", "quadrupole_coupling_size_MHz": 0.184, "highest_NQR_line_MHz": 0.141}, "H7": {"Vzz_1e21_V_per_m2": 2.9, "asymmetry": 0.06, "isotope": "2H", "quadrupole_coupling_size_MHz": 0.201, "highest_NQR_line_MHz": 0.153}, "H8": {"Vzz_1e21_V_per_m2": 2.59, "asymmetry": 0.05, "isotope": "2H", "quadrupole_coupling_size_MHz": 0.179, "highest_NQR_line_MHz": 0.136}, "H9": {"Vzz_1e21_V_per_m2": 2.64, "asymmetry": 0.06, "isotope": "2H", "quadrupole_coupling_size_MHz": 0.182, "highest_NQR_line_MHz": 0.14}, "H10": {"Vzz_1e21_V_per_m2": 2.94, "asymmetry": 0.09, "isotope": "2H", "quadrupole_coupling_size_MHz": 0.203, "highest_NQR_line_MHz": 0.157}, "H11": {"Vzz_1e21_V_per_m2": 2.5, "asymmetry": 0.19, "isotope": "2H", "quadrupole_coupling_size_MHz": 0.173, "highest_NQR_line_MHz": 0.138}, "H12": {"Vzz_1e21_V_per_m2": 2.6, "asymmetry": 0.04, "isotope": "2H", "quadrupole_coupling_size_MHz": 0.18, "highest_NQR_line_MHz": 0.137}, "H13": {"Vzz_1e21_V_per_m2": 2.81, "asymmetry": 0.07, "isotope": "2H", "quadrupole_coupling_size_MHz": 0.194, "highest_NQR_line_MHz": 0.149}, "O": {"Vzz_1e21_V_per_m2": 15.8, "asymmetry": 0.9, "isotope": "17O", "quadrupole_coupling_size_MHz": 9.81, "highest_NQR_line_MHz": 2.64}, "N1": {"Vzz_1e21_V_per_m2": -9.2, "asymmetry": 0.22, "isotope": "14N", "quadrupole_coupling_size_MHz": 4.55, "highest_NQR_line_MHz": 3.66}, "N2": {"Vzz_1e21_V_per_m2": -4.97, "asymmetry": 0.49, "isotope": "14N", "quadrupole_coupling_size_MHz": 2.46, "highest_NQR_line_MHz": 2.15}, "N3": {"Vzz_1e21_V_per_m2": 8.32, "asymmetry": 0.95, "isotope": "14N", "quadrupole_coupling_size_MHz": 4.11, "highest_NQR_line_MHz": 4.06}, "N4": {"Vzz_1e21_V_per_m2": -9.33, "asymmetry": 0.22, "isotope": "14N", "quadrupole_coupling_size_MHz": 4.61, "highest_NQR_line_MHz": 3.71}, "Cl": {"Vzz_1e21_V_per_m2": 34.4, "asymmetry": 0.1, "Vzz_axis": "towards a neighbouring C", "isotope": "35Cl", "quadrupole_coupling_size_MHz": 68.0, "highest_NQR_line_MHz": 34.1}}}, "structure": {"cell": {"a": 4.467, "b": 5.232, "c": 11.937, "alpha": 97.33, "beta": 92.77, "gamma": 94.1}, "sites": [["C", "1a", 0, 0, 0], ["C", "1a", -0.0124, 0.2529, 0.5761], ["C", "1a", 0.1362, 0.8778, 0.458], ["C", "1a", 0.1664, 0.1927, 0.6658], ["C", "1a", 0.2992, 0.8289, 0.143], ["C", "1a", 0.3171, 0.8191, 0.5474], ["C", "1a", 0.3342, -0.0216, 0.6507], ["C", "1a", 0.4352, 0.586, 0.1714], ["C", "1a", 0.6215, 0.0753, 0.838], ["C", "1a", 0.8174, 0.9325, 0.8913], ["C", "1a", 0.9782, 0.0976, 0.4726], ["H", "1a", 0.1226, 0.7547, 0.3776], ["H", "1a", 0.1965, 0.6591, 0.9828], ["H", "1a", 0.1975, 0.1303, 0.9884], ["H", "1a", 0.1711, 0.3162, 0.7459], ["H", "1a", 0.1774, 0.9148, 0.214], ["H", "1a", 0.2574, 0.4457, 0.191], ["H", "1a", 0.4468, 0.6519, 0.5366], ["H", "1a", 0.4789, 0.9741, 0.1287], ["H", "1a", 0.5887, 0.6351, 0.247], ["H", "1a", 0.5563, 0.2683, 0.8605], ["H", "1a", 0.7687, 0.5764, 0.0677], ["H", "1a", 0.8688, 0.1086, 0.0619], ["H", "1a", 0.8573, 0.4196, 0.5884], ["O", "1a", 0.5828, 0.465, 0.0789], ["N", "1a", 0.0902, 0.7667, 0.0437], ["N", "1a", 0.529, 0.9237, 0.7401], ["N", "1a", 0.6603, 0.6985, 0.7326], ["N", "1a", 0.835, 0.7045, 0.824], ["Cl", "1a", 0.7688, 0.1856, 0.3588]], "relaxed_in": "r²SCAN+rVV10", "starting_structure": "a measured one from the Crystallography Open Database"}, "ground_state": {"method": "r²SCAN+rVV10", "program": "dft", "energy_above_hull_meV_per_atom": 285, "magnetic_order": "none"}, "notes_on_the_results": {"notes": ["By Löwdin's projections, Cl's p orbital along the axis of Vzz holds 1.28 electrons, and the two across it 1.94 each on average. These counts move charge from anions to cations, so they compare only between sites with like neighbours, and to about 0.03 electron. In our tests such counts followed large changes of a gradient, but not always those of about 10%.", "Where the asymmetry is near 1, Vzz's sign and axis say little.", "The remaining notes are on the crystal's structure and ground state.", "Its volume ends 7% smaller than in the measured structure from which it began. The calculation leaves out thermal and zero-point expansion."]}, "run_times": {"this_property": ["r²SCAN+rVV10 single point with electric field gradients (30 atoms, 168 k-points): 20 s on 16 vCPUs (AMD EPYC).", "r²SCAN+rVV10 single point (30 atoms, 168 k-points): 30 s on 16 vCPUs (AMD EPYC).", "Together these used 13 vCPU-minutes."]}}